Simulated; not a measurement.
{"film": "W", "face": "W(110)", "precursor": "WBr5", "co_reactants": ["HCHO"], "about": "A calculated cycle of thermal atomic layer deposition (ALD), in growth on one face of the film itself, so it says nothing of nucleation on another material. Its values are calculated, and use a measurement only where they say so. The precursor and the process may never have been tried, and volatility wasn't calculated. * marks an adsorbed species, (g) a gas and (s) a solid. Formulas show which atoms are joined, and no multiple bonds.", "caveat": "In rev-vdW-DF2's tests of this slab with Cl, CO and an adatom, a finer k-mesh than the energies' moved an energy of adsorption by up to 0.04 eV (2.1%), a wider cell (where the site was the same) by 0.010 eV (0.5%), and more held layers by 0.02 eV (0.8%), where the percentages are of those energies' mean size.", "series": ["Thermal ALD on W(110) with HCHO, in which the metal's precursor changes", "Thermal ALD on W(110) from WBr5, in which the co-reactant changes", "Thermal ALD from WBr5 and HCHO, in which the film or its face changes"], "conditions": "WBr5 at 10 Pa for 2 s, then HCHO at 100 Pa for 10 s, each followed by 5 s in vacuum.", "method": {"slab": "The slab was cut from the crystal at rev-vdW-DF2's lattice (a = 3.172 Å), and is 6.7 Å thick, with its lowest 50% of atoms held.", "dft": "Plane-wave PAW DFT in our DFT code. Each adsorbed fragment and each step was calculated alone on a slab about 11 to 14 Å wide. Learned potentials proposed poses and paths, and rev-vdW-DF2 gave the structures and the adsorbates' harmonic vibrations. r²SCAN+rVV10, optB88-vdW and RPBE are single points on those. optB88-vdW is close kin to rev-vdW-DF2, so their agreement shows little. RPBE has no dispersion, and can leave a molecule unbound on those structures, which acts as a false barrier to its landing, so its kinetics means little for bulky precursors.", "network": "The steps were listed by rule: the loss of each ligand, the scissions of small fragments, chosen transfers of H and of ligands, and the ways to volatile products. A step outside that list may be faster. A metal complex or silane that any of our cycles doses is taken only in the pose in which it lands, even where a step makes it on the face. Some have a form that is lower by 0.2 to about 2 eV, so such a step can be far too slow. No step here joins C* to C2*, which can matter. ", "rates": "Harmonic transition-state theory, on the adsorbates' own modes less a saddle's lowest, with those under 50 cm⁻¹ raised to that, and ideal gases with their full entropy. There's no tunnelling, and equivalent paths count once. Diffusion and a molecule's landing in its adsorbed state are assumed to have no barrier. An atom joins or leaves a solid, with no barrier, as a bare adatom. On a flat face a lone one usually lies well above the solid, so the last ligand may leave more easily at a real step or island. A metal atom can also do so with one of the face's O, as at a kink, and in a further run with one halogen. Either can give etching, which may or may not be real. Where DFT's layers of a compound film's own elements, or of Al or Zn, gather into islands, atoms also pass straight between those and the solids, which can speed etching as well as growth, though a step's values are a lone adatom's. Other atoms first have to leave theirs.", "simulation": "Our own mean-field rate equations, with 15 sites a nm² and nothing fitted to measurements, ran from the clean face for up to 100 cycles. Residues can go on building up for thousands, so even a growth that isn't marked as still changing may later fall, or stop. By-products never return, one with a metal, Si or B but no C or H leaves no faster than its vapour pressure in that functional allows (where it isn't also a reactant, and the calculated solids and 100 Pa of O2 can make it up; RPBE's is often many powers of ten above the others', and can give false etching), and the face keeps its structure. In a cycle, residues stay on top and block the face, and a solid that their chemical potentials favour is only noted. The precursor was also run by itself, on the steps that all its cycles on this face share, and once more with its metal's carbides, nitrides, oxides and phosphides free to grow and one atomic layer of the film within reach. Any carbon of its own can also become graphite, with no barrier, in a third such run, and in no other. In those three its own O, and its N except on a nitride, are crowded as its other fragments are. No other solid has a surface of its own, so the model can miss the growth of an oxide that ends a real window. The cycles ended sooner only where they repeated exactly, or were very slow to integrate. Any others are marked as still changing if their deposit varied by over 5% plus 0.005 atoms a nm² in the last 30, unless they swing. A swing's mean can depend on the time steps. Bare foreign adatoms that are under 1e-20 a site name no solid, unless the face also holds islands of them, or bare carbon chains. A gas whose solids weren't calculated is assumed to have another halide's vapour pressure: WBr3 takes WCl3's, WBr4 takes WCl4's, WOBr4 takes WOCl4's, WOBr3 takes WOCl3's, WOBr2 takes WOCl2's, WO2Br2 takes WO2Cl2's, WOBr takes WOCl's and WO2Br takes WO2Cl's. In rev-vdW-DF2 at 300 °C, 37 pairs of one metal's like chlorides, bromides and iodides, of which at least one was under 100 Pa, differed by a mean 0.8 powers of ten (6% of the free energy of vaporisation), and Mo's and Rh's fluorides by up to 4.", "crowding": "A fragment's binding weakens as in DFT's layers of it, or of one with the same two or more atoms other than H, and steeply beyond the densest, which a small cell can make too sharp for a large ligand. Any other, and NH3, is raised by the layer's spreading pressure times its van der Waals footprint, and if it's volatile by at most its binding. Any attraction in DFT's layers is left out, unless single atoms gather into islands. A gas with a calculated vapour pressure counts as volatile above 1e-4 Pa, a sharp switch that can itself start or stop the growth. Only this cycle's own layers lend their curves, so another cycle on this face may crowd the same fragment differently. A molecule that may lie on top of the layer takes almost no room, so one that evaporates slowly can pile up past a layer. A metal complex's saddle is raised as its reactants are, and any other by the mean of its two sides. There are no hydrogen bonds between unlike species, so NH3 and H2O are hindered too much. In 5678 of our rev-vdW-DF2 calculations of a fragment or a saddle in a layer of another, made after this rule was chosen, the mean rise was 0.52 eV, and 0.80 eV by this rule, whose mean error was 0.50 eV (77% of the rises' mean size). 40% of those layers were of O, CO, Cl or F, and 75% on pure metals. A full layer can jam, since a step's products need their whole size in it, which can give a false lack of growth. Growth can be very sensitive to those sizes: making one residue 7% smaller cut one cycle's a hundredfold, and giving fragments that differ only in H their own sizes, in place of one, moved some onsets by over 200 K, in several functionals alike. The model also assumes that H crowds only H, that bare metal atoms crowd only each other, that a co-reactant's own O, N, halogen, Si, B, Al or Zn species crowd only each other (but for O beside a halide or oxide precursor), and that all the rest crowd each other. In DFT's layers those groups do crowd each other. The assumption stands in for a real layer's defects and for reactions on top of it, so the groups' amounts can add up to more than a real face holds. One further run has a single group."}, "checks_against_measurements": ["This model missed our pass mark against published processes (70% of each outcome right, and temperatures within 50 K, better than guessing their median and 75% in order). So did an earlier version, whose cases guided its changes. It ran at its own doses, on flat faces, and is fitted to no case, but wasn't built blind to any. Growth counted, self-limited or not, at any temperature that the paper tried, unless one foreign solid stayed favoured. The figures are rev-vdW-DF2's. Its new cases are too few for a pass. Of 6 processes that grew the metal, it grew it in 3, but all of those are just old cases with one more dose. In 6 that grew an oxide or a nitride, it grew no metal, but nothing else either. For 7 precursors, its temperatures of decomposition were a mean 219 K from the published ones (42% of the absolute temperature; +162 K with its sign), or 120 K (23%; +40 K) if their carbon can become graphite, against 85 K for guessing their median. Many of the published ones are only upper bounds, and one is disputed. On the old cases, which are no test of the changes, it grew the metal in 19 of the 24 that did (RPBE in 4, and rev-vdW-DF2 in 2 if every adsorbate crowds every other), and wrongly in 3 of the 11 that didn't. It was off by 78 K (16%; +58 K) in 18 lowest reported temperatures of growth, against 47 K for guessing, and by 267 K (50%; +255 K) in 8 of decomposition, or 126 K (24%; +37 K) with graphite, against 86 K. Temperatures outside 50 to 650 °C count as those ends, and without graphite 9 of the 15 precursors didn't decompose below 650 °C. Most of the processes that grew the metal burn the ligands of Ru, Rh or Ir, and none confirms the model's growth from a chloride, or of a silicide or an aluminide.", "The model also missed our pass mark on published processes for Co, Cu, Ni, Pt, W and four nitrides, with no silicide or aluminide among them. They were listed beforehand, but the model was then changed after runs on closely related cycles, and a few weren't calculated. In rev-vdW-DF2 it grew the metal in 13 of 15 that did (7 if every adsorbate crowds every other, and 4 in RPBE), though two of those were only a Cu precursor's own decomposition. The count stayed at 13 until more of nitrogen's steps were added, which made it 14, but that came after these results had been seen, so the gain is no test. It grew the metal in just 2 of 12 more that had been set aside as poorer tests. It grew a conducting nitride in 2 of 10 that did, and only from 450 °C. Of 28 that gave an oxide, another nitride or nothing, it wrongly grew the conductor in 11 (4 with that crowding), and nothing in 14. With O₂ or O₃ as the only co-reactant, all 12 processes of Co, Cu, Ni and W really gave oxides, but it gave the metal in 7. It was off by a mean 122 K (23% of the absolute temperature; +89 K with its sign) in 11 lowest reported temperatures of growth, most of all on the nitrides, against 79 K for guessing their median. In 11 temperatures of decomposition, many only bounds and none on Cu or Ni, it was off by 264 K (51%; +264 K), or 135 K (26%; +84 K) with graphite, against 66 K. Those figures count as 650 °C the 2 that didn't grow below that, and the 7 that didn't decompose (1 with graphite).", "Against the tabulated enthalpies of 26 whole reactions of 12 precursors (halides, carbonyls and RuO₄), for each molecule of precursor, the mean absolute error was 1.57 eV (47% of the mean size) in rev-vdW-DF2, 1.59 (47%) in r²SCAN+rVV10, 1.94 (57%) in optB88-vdW and 1.76 (52%) in RPBE. Every one was too far uphill in every method, so the methods' spread doesn't show this error. VASP repeated three of them in all but RPBE, and was a further 0.05 to 0.36 eV uphill (2% to 13% of the error). In rev-vdW-DF2, 93 differences between them of over 0.3 eV (5.1 on average) were 15% off, and 95% had the right sign. So rev-vdW-DF2 missed our pass mark (0.5 eV and 15%). For 3 that burn two precursors' ligands, the mean absolute error was 5.53 eV (8.9% of the mean size) in rev-vdW-DF2, 4.46 (7.1%) in r²SCAN+rVV10, 5.67 (9.1%) in optB88-vdW and 4.88 (7.8%) in RPBE. So rev-vdW-DF2 missed our pass mark (the same).", "Against 15 barriers of small molecules on Ru, Rh, Ir and NiAl, derived from measurements (three are those of functionals that match molecular beams, one of them RPBE), the mean absolute error was 0.41 eV (46% of the mean size) in rev-vdW-DF2, 0.50 (55%) in r²SCAN+rVV10, 0.35 (39%) in optB88-vdW and 0.16 (18%) in RPBE. On average rev-vdW-DF2 put the 7 from the gas 0.56 eV (77%) too low, the 5 splittings on the surface 0.29 eV (31%) too low and the 3 recombinations 0.28 eV (22%) too high. In rev-vdW-DF2, 29 differences between them of over 0.2 eV (0.87 on average) were 58% off, and 86% had the right sign. So rev-vdW-DF2 missed our pass mark (0.2 eV and 25%, with differences under 50% off and 85% right in sign). RPBE met it. Trends between faces are barely tested. No measured case had a halogen, a precursor or a large ligand, or was on Mo or a silicide.", "Against 9 binding energies of H, O and small molecules on Ru, Rh and Ir, derived from measurements, the mean absolute error was 0.33 eV (29% of the mean size) in rev-vdW-DF2, 0.49 (43%) in r²SCAN+rVV10, 0.33 (29%) in optB88-vdW and 0.29 (25%) in RPBE. In rev-vdW-DF2, all of them were too strong. RPBE's error is mostly that of NH₃ and two alkanes, which it binds too weakly or not at all. In rev-vdW-DF2, 7 differences between them of over 0.2 eV (0.61 on average) were 25% off, and 100% had the right sign. So rev-vdW-DF2 missed our pass mark (0.2 eV and 25%, with differences under 50% off and 85% right in sign). Trends between faces are barely tested. No measured case had a halogen, a precursor or a large ligand, or was on Mo or a compound."], "this_network": {"fragments": 50, "steps": {"with a saddle": 71, "with no saddle on their lowest proposed path": 4, "with an estimated top": 3, "dropped, since a fragment of theirs falls apart by itself": 3}, "layers": 11}, "how_steps_are_given": "Each functional's list is the reaction energy and the barrier (electronic, in eV), and log10 of the rate constant per second at 200, 300 and 400 °C. All are for the bare face, and count from reactants that lie apart, so crowding changes them. A rate is the constant times each reactant's coverage, and a landing's is for one site at its dose's pressure. The bonds and the prefactor are rev-vdW-DF2's, and the prefactor goes with the electronic barrier at 300 °C. The lists of fastest steps rank only scissions, chosen transfers and desorption, and not additions or most other reverse steps, which may be faster.", "cycle": {"simulation": "rev-vdW-DF2's at 400 °C", "outcome": "no growth of W, with solid W17O47 favoured", "route": "A closed route for one unit of film, which doesn't run at any useful rate. It's pieced together from the commonest steps in any of that simulation's cycles, with a preference for taking up a co-reactant and for ordinary by-products.", "net": {"reaction": "WBr5(g) + 5/2 HCHO(g) → W(s) + 5/2 CO(g) + 5 HBr(g)", "electronic energy, and free energy at 200, 300 and 400 °C with each gas at 1 bar, in eV": {"rev-vdW-DF2": [1.95, -1.08, -1.61, -2.14], "r²SCAN+rVV10": [2.14, -0.89, -1.42, -1.94], "optB88-vdW": [2.22, -0.81, -1.34, -1.87], "RPBE": [1.63, -1.4, -1.93, -2.46]}, "agreement": "The functionals agree on the sign at 300 °C, where they differ by up to 0.59 eV, or 37% of its mean size.", "by_other_methods": {"about": "Enthalpy at 298 K, partly from measurement. The gases and the solid's free atoms are in each method, in Gaussians, with rev-vdW-DF2's vibrations. The atoms condense by their elements' measured enthalpies of sublimation (CRC Handbook, 2000), and a compound forms from its elements in rev-vdW-DF2. It has no spin–orbit coupling, whose lowering of a heavy atom would put deposition further downhill. No rate or simulation uses it. Against the tabulated enthalpies of 12 reductions of gaseous halides and oxides by H₂, the mean absolute error was 0.46 eV (20% of the mean size) in ωB97M-V, 0.55 (23%) in ωB97M(2) and 0.35 (15%) in CCSD(T). So ωB97M-V missed our pass mark (0.5 eV and 15%). On the 26 reactions by which the slabs' methods were checked, the mean absolute error was 0.72 eV (21% of the mean size) in ωB97M-V, 0.85 (25%) in ωB97M(2) and 0.32 (9.4%) in CCSD(T). On the 3 that burn ligands, the mean absolute error was 1.68 eV (2.7% of the mean size) in ωB97M-V, 1.68 (2.7%) in ωB97M(2) and 0.32 (2.1%) in CCSD(T) (on the 1 that gave a value). No scored case had Rh or Ir.", "enthalpy_at_25_°C_eV": {"CCSD(T)": 0.16, "ωB97M-V": -0.14, "ωB97M(2)": 0.66}}}, "doses": [{"dose": "WBr5", "sum": "WBr5(g) → W(s) + 5 Br*", "steps": [{"step": "WBr5(g) → WBr5*", "rev-vdW-DF2": [-6.15, 0.0, 3.5, 3.5, 3.4], "r²SCAN+rVV10": [-6.75, 0.0, 3.5, 3.5, 3.4], "optB88-vdW": [-5.93, 0.0, 3.5, 3.5, 3.4], "RPBE": [-3.9, 0.0, 3.5, 3.5, 3.4]}, {"step": "WBr5* → WBr2* + 3 Br*, with no saddle by assumption", "note": "Many starts of WBr5* fell apart as they relaxed on the learned potential PET-MAD, so the simulation lets it split and rejoin with no saddle, beside any path that has one. DFT didn't test that.", "reaction_energy_eV": {"rev-vdW-DF2": -2.55, "r²SCAN+rVV10": -2.72, "optB88-vdW": -2.51, "RPBE": -2.64}}, {"step": "WBr2* → WBr* + Br*", "rev-vdW-DF2": [0.02, 0.46, 7.9, 8.7, 9.3], "r²SCAN+rVV10": [-0.11, 0.44, 8.1, 8.9, 9.5], "optB88-vdW": [0.03, 0.49, 7.5, 8.4, 9.1], "RPBE": [-0.17, 0.55, 7.0, 8.0, 8.7], "bonds_at_the_saddle": "W–Br 2.93 Å", "log10_prefactor": 12.8}, {"step": "WBr* → W* + Br*", "rev-vdW-DF2": [-0.19, 0.23, 10.0, 10.4, 10.7], "r²SCAN+rVV10": [-0.2, 0.29, 9.4, 9.9, 10.3], "optB88-vdW": [-0.12, 0.26, 9.7, 10.2, 10.5], "RPBE": [0.14, 0.54, 6.8, 7.7, 8.4], "bonds_at_the_saddle": "W–Br 2.94 Å", "log10_prefactor": 12.5}, {"step": "W* → W(s)", "reaction_energy_eV": {"rev-vdW-DF2": -1.3, "r²SCAN+rVV10": -1.36, "optB88-vdW": -1.22, "RPBE": -1.2}}]}, {"dose": "HCHO", "sum": "5/2 HCHO(g) + 5 Br* → 5/2 CO(g) + 5 HBr(g)", "steps": [{"step": "HCHO(g) → HCHO*", "times": "5/2", "rev-vdW-DF2": [-2.47, 0.0, 5.2, 5.1, 5.1], "r²SCAN+rVV10": [-2.85, 0.0, 5.2, 5.1, 5.1], "optB88-vdW": [-2.38, 0.0, 5.2, 5.1, 5.1], "RPBE": [-1.67, 0.0, 5.2, 5.1, 5.1]}, {"step": "HCHO* → HCO* + H*", "times": "5/2", "rev-vdW-DF2": [-0.59, 0.33, 10.6, 11.0, 11.4], "r²SCAN+rVV10": [-0.68, 0.34, 10.5, 11.0, 11.4], "optB88-vdW": [-0.57, 0.37, 10.2, 10.7, 11.1], "RPBE": [-0.58, 0.35, 10.4, 10.9, 11.3], "bonds_at_the_saddle": "C–H 1.61 Å", "log10_prefactor": 14.0}, {"step": "HCO* → CO* + H*", "times": "5/2", "rev-vdW-DF2": [-0.02, 0.92, 5.1, 6.6, 7.7], "r²SCAN+rVV10": [-0.12, 0.94, 4.9, 6.5, 7.6], "optB88-vdW": [0.01, 0.96, 4.6, 6.2, 7.4], "RPBE": [-0.18, 0.79, 6.4, 7.7, 8.7], "bonds_at_the_saddle": "C–H 1.45 Å", "log10_prefactor": 14.7}, {"step": "CO* → CO(g)", "times": "5/2", "rev-vdW-DF2": [2.05, 2.05, -5.1, -1.4, 1.2], "r²SCAN+rVV10": [2.33, 2.33, -8.1, -3.9, -1.0], "optB88-vdW": [1.95, 1.95, -4.0, -0.5, 1.9], "RPBE": [1.52, 1.52, 0.5, 3.2, 5.1], "log10_prefactor": 16.6}, {"step": "HBr* → HBr(g)", "times": "5", "rev-vdW-DF2": [0.45, 0.45, 10.1, 10.8, 11.3], "r²SCAN+rVV10": [0.53, 0.53, 9.3, 10.1, 10.7], "optB88-vdW": [0.45, 0.45, 10.0, 10.7, 11.2], "RPBE": [0.0, 0.0, 13.0, 13.1, 13.1], "log10_prefactor": 14.7}, {"step": "Br* + OH* → HBr* + O*", "times": "5", "note": "Its lowest proposed path had no saddle. Any further barrier is the height of a pose on that path over the lowest one.", "rev-vdW-DF2": [1.22, 1.22, 2.2, 4.0, 5.4], "r²SCAN+rVV10": [1.39, 1.39, 0.4, 2.6, 4.1], "optB88-vdW": [1.17, 1.17, 2.6, 4.4, 5.6], "RPBE": [1.05, 1.05, 3.0, 4.7, 5.9], "log10_prefactor": 14.7}, {"step": "H* + O* → OH*", "times": "5", "rev-vdW-DF2": [1.28, 1.82, -5.5, -2.1, 0.2], "r²SCAN+rVV10": [1.41, 1.96, -6.9, -3.3, -0.8], "optB88-vdW": [1.27, 1.85, -5.8, -2.4, 0.0], "RPBE": [1.29, 1.79, -5.1, -1.8, 0.5], "bonds_at_the_saddle": "O–H 1.16 Å", "log10_prefactor": 13.9}]}]}, "competing_reactions": {"fastest_steps_of_each_reactant_and_ligand": {"WBr5*": [{"step": "WBr5* → WBr2* + 3 Br*, with no saddle by assumption", "values": "as above"}, {"step": "WBr5* → WBr4* + Br*", "note": "In DFT further bonds parted beyond its top.", "rev-vdW-DF2": [-1.13, 0.02, 12.1, 12.1, 12.1], "r²SCAN+rVV10": [-1.24, 0.02, 12.1, 12.1, 12.1], "optB88-vdW": [-1.11, 0.03, 12.0, 12.0, 12.1], "RPBE": [-1.01, 0.05, 11.8, 11.9, 12.0], "bonds_at_the_saddle": "W–Br 2.79 Å", "log10_prefactor": 12.3}, {"step": "WBr5* → WBr5(g)", "rev-vdW-DF2": [6.15, 6.15, -46.5, -35.2, -27.4], "r²SCAN+rVV10": [6.75, 6.75, -52.9, -40.5, -31.9], "optB88-vdW": [5.93, 5.93, -44.2, -33.3, -25.8], "RPBE": [3.9, 3.9, -22.5, -15.5, -10.6], "log10_prefactor": 18.8}], "HCHO*": [{"step": "HCHO* → HCO* + H*", "values": "as above"}, {"step": "HCHO* → CH2* + O*", "rev-vdW-DF2": [-1.69, 0.31, 10.3, 10.8, 11.2], "r²SCAN+rVV10": [-1.81, 0.35, 9.9, 10.5, 10.9], "optB88-vdW": [-1.68, 0.29, 10.4, 10.9, 11.3], "RPBE": [-1.63, 0.32, 10.2, 10.7, 11.1], "bonds_at_the_saddle": "C–O 1.86 Å", "log10_prefactor": 13.5}, {"step": "HCHO* → HCHO(g)", "rev-vdW-DF2": [2.47, 2.47, -8.6, -4.1, -1.0], "r²SCAN+rVV10": [2.85, 2.85, -12.6, -7.4, -3.8], "optB88-vdW": [2.38, 2.38, -7.6, -3.3, -0.3], "RPBE": [1.67, 1.67, 0.0, 3.0, 5.1], "log10_prefactor": 17.6}]}, "the_precursor_alone": {"about": "One dose and purge of the precursor on the clean face at 400 °C, in rev-vdW-DF2's simulation.", "gases_given_off_less_taken_up_per_nm2": {"WBr5(g)": -1800, "WBr4(g)": 1800, "Br2(g)": 890, "Br(g)": 0.23}, "left_on_each_nm2": {"Br*": 8.7}, "doubt": "For its gases to leave at 400 °C, the model's crowding has to weaken their binding: WBr4's by at least 3.2 eV, Br2's by at least 3.0 eV and Br's by at least 1.8 eV. On a real face they may stay, or react in another way.", "one_of_its_routes": "WBr5(g) → WBr4(g) + 1/2 Br2(g)", "steps": [{"step": "WBr5(g) → WBr5*", "values": "as above"}, {"step": "WBr5* → WBr4* + Br*", "values": "as above"}, {"step": "WBr4* → WBr4(g)", "rev-vdW-DF2": [5.88, 5.88, -43.3, -32.6, -25.1], "r²SCAN+rVV10": [6.17, 6.17, -46.4, -35.1, -27.2], "optB88-vdW": [5.68, 5.68, -41.2, -30.8, -23.6], "RPBE": [3.65, 3.65, -19.6, -13.0, -8.4], "log10_prefactor": 19.1}, {"step": "2 Br* → Br2(g)", "times": "1/2", "note": "No minimum was found for Br2*, whose pieces stand for it.", "rev-vdW-DF2": [5.32, 5.32, -40.1, -30.3, -23.5], "r²SCAN+rVV10": [5.9, 5.9, -46.3, -35.5, -27.9], "optB88-vdW": [5.25, 5.25, -39.3, -29.7, -23.0], "RPBE": [4.37, 4.37, -29.9, -22.0, -16.4], "log10_prefactor": 16.4}]}, "by_thermodynamics": {"about": "Each reactant's most favourable overall reaction by itself or with the film, whatever its rate, among the calculated solids and this network's gases, by rev-vdW-DF2's free energy at 300 °C.", "WBr5": "none", "HCHO": {"reaction": "1.362 W(s) + HCHO(g) → 0.02128 W17O47(s) + WC(s) + H2(g)", "electronic energy, and free energy at 200, 300 and 400 °C with each gas at 1 bar, in eV": {"rev-vdW-DF2": [-2.45, -2.29, -2.23, -2.17], "r²SCAN+rVV10": [-2.53, -2.37, -2.31, -2.25], "optB88-vdW": [-2.52, -2.36, -2.3, -2.24], "RPBE": [-1.68, -1.52, -1.45, -1.39]}, "agreement": "The functionals agree on the sign at 300 °C, where they differ by up to 0.86 eV, or 41% of its mean size."}}, "decomposition_in_the_gas": {"method": "Single points in Gaussian bases in our DFT code, on PBE0-D3(BJ) structures, for the single steps that a search with the learned potential OrbMol-v2 found likeliest. Saddles have transition-state theory's rates, and bonds that break without one a ceiling, from rejoining at every collision. The rates are for 10 Pa of the vapour in 100 Pa of N2, and are forward ones alone, so less is lost where the products rejoin. Surfaces, chains and routes of several steps aren't counted, and can be far faster. Against 5 measured rates of silanes' and aluminium alkyls' eliminations at high pressure, the rates were off by a mean factor of 18.1 in ωB97M-V, 19.8 in PBE0-D3(BJ) and 86.0 in r²SCAN-D4. As free-energy barriers, in ωB97M-V, 8 differences between them of over 0.2 eV (0.68 on average) were 29% off, and 100% had the right sign. So ωB97M-V missed our pass mark (tenfold, with differences under 50% off and 85% right in sign). No transition metal's rate was checked, nor the slowing at low pressure. These rates aren't in the simulation.", "WBr5": {"fastest_at_400_°C": "WBr5 → WBr4 + Br", "log10 of a ceiling on the calculated channels' forward rate per second at 200, 300 and 400 °C": {"ωB97M-V": [-2.6, 0.2, 1.9], "PBE0-D3(BJ)": [-5.3, -1.8, 0.4], "r²SCAN-D4": [-6.3, -2.6, -0.2], "ωB97M(2)": [-5.9, -2.2, 0.1], "CCSD(T)": [-4.8, -1.4, 0.7]}}, "HCHO": {"fastest_at_400_°C": "HCHO → CO + H2", "log10 of the calculated channels' forward rate per second at 200, 300 and 400 °C": {"ωB97M-V": [-27.2, -20.6, -16.0], "PBE0-D3(BJ)": [-26.6, -20.1, -15.5], "r²SCAN-D4": [-25.1, -18.9, -14.5], "ωB97M(2)": [-28.1, -21.3, -16.5], "CCSD(T)": [-27.1, -20.5, -15.9]}}}}, "simulated_growth": {"about": "Simulated every 25 °C. Growth is the metal's atoms a nm² in the last cycle, and counts from 0.15. It's unlimited, as in chemical vapour deposition, if it's over 30 or if a dose of the precursor by itself still deposits over a quarter as much after 200 to 1,900 s of it, on the shared steps, which lack any traps or routes that this cycle's add. That deposit may then still be changing, by tenfold or more. What one reactant deposits otherwise is named at about that share, and etching is a net loss of the metal. Such rates assume an endless supply of gas. Self-limited growth needn't be saturated, since the cycle may clear the residues that stop a reactant by itself. A window is where growth is self-limited, the metal's share of the deposit is within 9 at.% of the film's, the precursor doesn't go on depositing with its residues, and no foreign solid is named. One is named only if it's favoured at the end of every dose (in unlimited growth, of the precursor's), among the elements and the incomplete set of compounds, nearly all binary, that were calculated. The face also has to hold over one atom a nm² of each of its foreign elements, even if only in whole ligands, so a solid may be favoured within a window too. Of several, the one that gains most for each of its atoms is named, though another may be more stable. All four functionals put every checked deposition from a halide, a carbonyl or RuO4 too far uphill, by about half of its enthalpy's mean size, so a lack of growth, or etching, may be false even where they agree.", "doubt": "WBr4 (which is assumed to be as volatile as WCl4) leaves as fast as its vapour pressure in the model allows at 150 °C in rev-vdW-DF2; 200 °C in optB88-vdW. That rate is an upper bound, and the pressure can be several powers of ten off, so any etching, onset or end of growth there is unsure. Near or below the simulated amounts of O*, DFT's layers rebuild the face or react, so their saturation is unsure, and a real face may go on reacting.", "rev-vdW-DF2": {"outcomes": {"50 to 100 °C": "no growth of W, with solid C favoured", "125 to 525 °C": "no growth of W, with solid W17O47 favoured", "550 to 650 °C": "etching"}, "°C": [100, 150, 200, 250, 300, 350, 400], "W in a cycle": [0, 0, 0, 0, 0, 0, 0], "W from the precursor alone": [0, 0, 0, 0, 0, 0, 0], "still_changing_in_the_last_cycle": "550 °C", "at_400_°C_where_the_cycles_give_no_growth": {"left_on_each_nm2": {"O*": 14}}}, "r²SCAN+rVV10": {"outcomes": {"50 to 150 °C": "no growth of W, with solid C favoured", "175 to 650 °C": "no growth of W, with solid W17O47 favoured"}, "°C": [100, 150, 200, 250, 300, 350, 400], "W in a cycle": [0, 0, 0, 0, 0, 0, 0], "W from the precursor alone": [0, 0, 0, 0, 0, 0, 0], "at_400_°C_where_the_cycles_give_no_growth": {"left_on_each_nm2": {"O*": 14}}}, "optB88-vdW": {"outcomes": {"50 to 100 °C": "no growth of W, with solid C favoured", "125 to 575 °C": "no growth of W, with solid W17O47 favoured", "600 to 650 °C": "etching"}, "°C": [100, 150, 200, 250, 300, 350, 400], "W in a cycle": [0, 0, 0, 0, 0, 0, 0], "W from the precursor alone": [0, 0, 0, 0, 0, 0, -0.069], "at_400_°C_where_the_cycles_give_no_growth": {"left_on_each_nm2": {"O*": 14}}}, "RPBE": {"outcomes": {"50 to 500 °C": "no growth of W, with solid C favoured", "525 to 600 °C": "etching, with solid C favoured", "625 to 650 °C": "etching, with solid WC favoured"}, "°C": [100, 150, 200, 250, 300, 350, 400], "W in a cycle": [0, 0, 0, 0, 0, 0, 0], "W from the precursor alone": [0, 0, 0, 0, -0.015, -0.1, -1.5], "still_changing_in_the_last_cycle": "450 °C", "at_400_°C_where_the_cycles_give_no_growth": {"left_on_each_nm2": {"O*": 7.2, "C2*": 3.4}}}, "rev-vdW-DF2, if every adsorbate crowds every other": {"50 to 150 °C": "no growth of W, with solid C favoured", "175 to 650 °C": "no growth of W, with solid W17O47 favoured"}, "rev-vdW-DF2, if a metal atom can join or leave the film with one halogen, as at a kink": {"50 to 100 °C": "no growth of W, with solid C favoured", "125 to 525 °C": "no growth of W, with solid W17O47 favoured", "550 to 650 °C": "etching"}}, "one_simulated_cycle": {"about": "Cycle 69 of rev-vdW-DF2's simulation at 400 °C, on each nm². Only the largest amounts are given.", "doses": [{"dose": "WBr5", "gases_given_off_less_taken_up": {}, "left_after_its_purge": {"O*": 14}}, {"dose": "HCHO", "gases_given_off_less_taken_up": {"HCHO(g)": -940, "H2(g)": 940, "CO(g)": 940}, "left_after_its_purge": {"O*": 14}}]}, "simulated_window_up_to_400_°C": {"rev-vdW-DF2": "none", "r²SCAN+rVV10": "none", "optB88-vdW": "none", "RPBE": "none", "agreement": "No functional has one.", "rev-vdW-DF2, if every adsorbate crowds every other": "none", "rev-vdW-DF2, if a metal atom can join or leave the film with one halogen, as at a kink": "none"}}